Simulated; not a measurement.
{"fragment": "Al(CH3)3", "formula": "AlC3H9", "face": "Co(0001)", "about": "Part of a network of reactions for the thermal atomic layer deposition of Co on itself. The slab was cut from the crystal at rev-vdW-DF2's lattice (a = 2.478, c = 4.003 Å), and is 6.0 Å thick, with its lowest 50% of atoms held. It's a magnet in rev-vdW-DF2, with up to 1.7 μB on an atom, and the learned potentials that proposed its structures take no spin. In rev-vdW-DF2's tests of this slab with Cl, CO and an adatom, a finer k-mesh than the energies' moved an energy of adsorption by up to 0.02 eV (1.2%), a wider cell (where the site was the same) by 0.01 eV (0.7%), and more held layers by 0.02 eV (0.9%), where the percentages are of those energies' mean size. r²SCAN+rVV10 makes the clean slab a stronger magnet than rev-vdW-DF2 does (1.80 μB an atom against 1.67), and can stand apart on it: counted from CH₄ and H₂, it puts a C atom 0.67 eV higher, against at most 0.13 on the pure metals without spin.", "method": "Plane-wave PAW DFT. rev-vdW-DF2 made the structures and vibrations, from starts that learned potentials proposed, and r²SCAN+rVV10, optB88-vdW and RPBE are single points on those structures. optB88-vdW is close kin to rev-vdW-DF2, so their agreement shows little, and RPBE has no dispersion, so it binds large fragments too weakly. A star marks what is adsorbed. Each fragment is alone in its cell on a clean face, where a film that grows is crowded and rough. Energies are electronic, with no zero-point energy unless they say so. The slab is Co64, with its lowest 32 atoms held, in a cell of 0.85 nm² by 25 Å, with a dipole correction. Its k-mesh is 2×2 shifted for structures and 3×3 shifted for energies, which are extrapolated from a Gaussian smearing of 0.2 eV. Each energy had a search for lower electronic states. rev-vdW-DF2's also tested for a magnet, and the other methods have spin only where it found one. Free molecules and solids were relaxed in rev-vdW-DF2 too, in cells and meshes of their own, and each method has one cutoff for them and the slab. Atoms count as bonded within 1.22 times the sum of their covalent radii plus 0.1 Å, and hollows of different stacking aren't told apart. Wavenumbers are with the slab held still, so by the reduced mass the stretch of a bond to one of its atoms is too low, by up to about half where that atom is much the lighter.", "search": "The learned potential PET-MAD relaxed 112 starts, which were made by bringing the free molecule down onto the face, and as that could put its centre on the slab, 48 more that were docked. It then tried 64 changes to the lowest. Another learned potential relaxed 144 more starts. DFT relaxed 5 of the proposed structures.", "known_errors": ["Against 9 binding energies of H, O and small molecules on Ru, Rh and Ir, derived from measurements, the mean absolute error was 0.33 eV (29% of the mean size) in rev-vdW-DF2, 0.49 (43%) in r²SCAN+rVV10, 0.33 (29%) in optB88-vdW and 0.29 (25%) in RPBE. In rev-vdW-DF2, all of them were too strong. RPBE's error is mostly that of NH₃ and two alkanes, which it binds too weakly or not at all. In rev-vdW-DF2, 7 differences between them of over 0.2 eV (0.61 on average) were 25% off, and 100% had the right sign. So rev-vdW-DF2 missed our pass mark (0.2 eV and 25%, with differences under 50% off and 85% right in sign). Trends between faces are barely tested. No measured case had a halogen, a precursor or a large ligand, or was on Mo or a compound.", "In all 26 whole reactions that were checked against tabulated enthalpies (of metal halides, carbonyls and RuO₄), all four methods put the way from the gaseous precursor to the film too far uphill, by a mean 1.6 to 1.9 eV a molecule (47% to 57% of the mean size). Their spread doesn't show this error, and how it's shared among the steps is unknown.", "A random 75 early fragments were searched again, about three times as hard and from another seed. In rev-vdW-DF2 that found a state over 0.1 eV lower (3% of a mean formation energy) in 6 of them, by at most 0.8 eV. The larger ones among them had had about 50 to 65 starts on PET-MAD, where later ones have 112."], "first_starts_that_became_something_else_on_PET-MAD": {"Al(CH3)* + 2 CH3*": 95, "Al(CH3)2* + CH3*": 3}, "outcome": "No minimum was found in which it stays whole. In rev-vdW-DF2 the lowest of its starts relaxed to Al(CH3)* + 2 CH3*.", "run_times": ["a search for a fragment's poses with the learned potential PET-MAD (77 atoms): 1,053 s on 16 vCPUs (Intel Xeon).", "relaxations with a learned potential, and not DFT (77 atoms): 41 s on one shared H100.", "rev-vdW-DF2 relaxation of a slab, 6 runs (64 to 77 atoms): 82 to 1,669 s each on 16 vCPUs (AMD EPYC, Intel Xeon).", "rev-vdW-DF2 single point on a slab, with a search for lower electronic states, 2 runs (64 atoms): 125 to 431 s each on 16 vCPUs (AMD EPYC, Intel Xeon).", "r²SCAN+rVV10 single point on a slab, with a search for lower electronic states (64 atoms): 301 s on 16 vCPUs (AMD EPYC).", "optB88-vdW single point on a slab, with a search for lower electronic states (64 atoms): 136 s on 16 vCPUs (AMD EPYC).", "RPBE single point on a slab, with a search for lower electronic states (64 atoms): 103 s on 16 vCPUs (AMD EPYC)."]}